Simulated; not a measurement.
{"formula": "V2RhIr", "space_group": "Amm2", "property": "plasma frequency and Fermi velocity", "method": {"name": "r²SCAN", "program": "The DFT code and BoltzTraP2 26.3.1", "known_error": "In our tests on 28 metals, its plasma frequencies missed the measured ones by 13% in the median and were mostly too high, most of all in the magnets Fe and FeSn, at 1.7 and 2.6 times the measured."}, "notes": ["BoltzTraP2 interpolated the bands from 1022 irreducible k-points. The sums over the Fermi surface are at 300 K, without spin–orbit coupling. The plasma frequency is Drude's, unscreened. All electrons are taken to have one mean free path λ, which isn't calculated. Correlations that make electrons heavier are left out.", "These are the figures of the magnetic order that is given, and can change much with that order."], "caution": "The crystal's structure or ground state is in some doubt; see the notes after the results.", "values": {"plasma_frequency_eV": 3.41, "rms_fermi_velocity_1e5_m_per_s": 3.93, "resistivity_times_mean_free_path_1e-16_ohm_m2": 17.8, "lowest_plasma_frequency_eV": 2.88, "highest_plasma_frequency_eV": 4.19, "resistivity_times_mean_free_path_along_best_axis_1e-16_ohm_m2": 11.9, "resistivity_times_mean_free_path_along_worst_axis_1e-16_ohm_m2": 23.9}, "structure": {"cell": {"a": 2.802, "b": 5.744, "c": 6.715}, "sites": [["V", "4d", 0, 0.2046, 0], ["Rh", "2b", 0.5, 0, 0.2846], ["Ir", "2b", 0.5, 0, 0.7178]], "relaxed_in": "r²SCAN", "starting_structure": "a calculated one from the Open Quantum Materials Database"}, "ground_state": {"method": "r²SCAN", "program": "dft", "energy_above_hull_meV_per_atom": 0, "magnetic_order": "antiferromagnetic", "kind_of_order_is_decided_in_this_method": false}, "notes_on_the_results": {"notes": ["The plasma frequency is 4.19 eV along a, 3.01 along b and 2.88 along c, with a root mean square of 3.41. On their own k-mesh, these sums have 0.39 states per eV and atom at the Fermi level.", "The resistivity times λ is 11.9 × 10⁻¹⁶ Ω m² along a, 23.5 along b and 23.9 along c, with a harmonic mean of 17.8.", "The remaining notes are on the crystal's structure and ground state.", "The magnetic order is undecided, since the lowest states are too close to rank with confidence. DFT often gives a metal weak moments that the real one lacks, so this one's may not be real."]}, "run_times": {"this_property": ["r²SCAN single point with band energies, 3 runs (4 atoms, 4,056 k-points, spin-polarised): from 42 s (bands at 364 k-points) to 46 s (bands at 1,022 k-points) on 16 vCPUs (AMD EPYC), summing to 2.2 min.", "BoltzTraP2, band interpolation and Boltzmann transport, 2 runs (4 atoms, 14 bands): 6 s (364 irreducible k-points) and 10 s (1,022 irreducible k-points) on 4 vCPUs (Intel Xeon).", "Together these used 37 vCPU-minutes."]}}